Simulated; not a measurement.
{"material": "P4/mbm Hf₃Ge₂(100) on Im-3m Ta(100)", "family": "joints between two conductors", "design": {"substrate": "Ta", "film": "Hf3Ge2", "fit": 1}, "method": "One abrupt interface between two stoichiometric slabs in vacuum, at 0 K, with the film strained to the substrate. Indices are on the axes of each space group's standard setting. Each crystal was relaxed beforehand in r²SCAN+rVV10 in VASP. The learned potential PET-MAD ranked its faces and endings, and with D3 chose the arrangement, and but for magnetic metals and some other magnets set the film's thinning and inner displacements and each slab's far face, which DFT holds as they are. r²SCAN+rVV10 in our DFT code (PAW, 480 eV, dipole correction) relaxed up to 6 Å on each side of the interface, and the same atoms of each slab alone, for up to three pairs of endings. The values are those of the pair with the highest work of separation less the cost of its two cuts, which is the potential's less what the bare slabs gain in DFT.", "check_against_measurements": {"summary": "The works were compared with published values for 30 pairs. The 6 pairs of solid elements, whose values rest on estimated surface energies, were 0.27 J/m² off (root mean square), but the 24 of a metal on a carbide, nitride or boride, mostly measured as liquid drops and then raised by 28% (the median by which the solid metals' calculated surface energies exceed their liquids' measured surface tensions), were 1.3 J/m² too high on average, and their differences hardly beat predicting none (1.15 against 1.26 J/m²). The work functions of 41 faces, nearly all of elements, were 0.31 eV off, and 0.11 eV too low on average. Works between other compounds, and the distance, are unchecked. About a fifth of the library was added after this comparison: most of its magnets, ordered alloys and semimetals, every crystal of over 24 atoms, and those with Pr, Nd or a noble gas.", "properties": {"work of separation": {"bar": "missed, with an error in a change of 1.18 J/m², against a bar of 0.45 and 1.44 for predicting no change", "least_change_taken_as_resolved": "1.45 J/m²"}, "contact potential": {"bar": "missed, with an error in a change of 0.41 eV, against a bar of 0.30 and 0.82 for predicting no change", "least_change_taken_as_resolved": "0.45 eV"}}}, "warnings": ["Nothing tests how far the two crystals would react in time, or whether this interface could be grown. Other faces, endings or oxygen contents can give very different values."], "substrate": {"formula": "Ta", "space_group": "Im-3m", "lattice_lengths_A": [3.294, 3.294, 3.294], "face": "(100)", "cells_in_the_ending": 1, "outer_planes_before_relaxing": "Ta, Ta at 1.6 Å", "bare_work_function_eV": 3.93}, "film": {"formula": "Hf3Ge2", "space_group": "P4/mbm", "lattice_lengths_A": [7.088, 7.088, 3.684], "face": "(100)", "cells_in_the_ending": 1, "outer_planes_before_relaxing": "Hf, HfGe at 1.1 Å, HfGe at 2.5 Å", "on_the_relaxed_bare_face": "each element's outermost atom lies at a depth of 0.0 Å for Hf and 0.8 Å for Ge", "note": "The lattice lengths are the unstrained crystal's, and the bare levels the strained film's.", "bare_work_function_eV": 3.45}, "fit": "2 cells of Hf₃Ge₂(100) on 5 of Ta(100), with [001] along [02-1], in 54.3 Å² and 75 atoms; the film is strained by +3.9% and +0.0% in the plane and −0.8% along its normal", "values": {"work_of_separation_J_per_m2": 4.26, "shortest_distance_across_A": 2.59, "contact_potential_eV": -0.48}, "standard_errors": {}, "definitions": {"work_of_separation_J_per_m2": "The energy to part the interface into two relaxed slabs, with the film still strained.", "shortest_distance_across_A": "The shortest distance between an atom of the substrate and one of the film.", "contact_potential_eV": "The film's work function less the substrate's, on the bare faces that join."}, "search": ["the learned potential PET-MAD, with D3's dispersion, relaxed 32 placings of 2 pairs of endings, and has a work of separation of 4.53 J/m² for this one", "Hf₃Ge₂ ends, before relaxing and in one cell of its face, in Hf, HfGe at 1.1 Å, HfGe at 2.5 Å"], "other_endings": ["in the same DFT with Hf₃Ge₂ ending in HfGe, HfGe at 1.6 Å, Hf at 2.6 Å, which ranks 0.77 J/m² behind: contact potential +0.26 eV and work of separation 3.50 J/m², with a bare work function of 4.18 eV for Hf₃Ge₂ and Ge–Ta nearest across (its joined cell's furthest atom, of Ge, moved 1.03 Å)"], "bonding": "shortest distance across 2.59 Å (Hf–Ta, the film's atom first); contacts within 1.17 times their covalent radii and 0.7 Å of both atoms' shortest: Hf–Ta 25.8 per nm² at 2.59–3.27 Å, Ge–Ta 11.1 per nm² at 2.63–3.03 Å", "structure": {"cell_A": [[3.294, 6.588, 0.0], [-6.588, 3.294, 0.0], [0.0, 0.0, 38.4]], "symbols": "Ta Ta Ta Ta Ta Ta Ta Ta Ta Ta Ta Ta Ta Ta Ta Ta Ta Ta Ta Ta Ta Ta Ta Ta Ta Ta Ta Ta Ta Ta Ta Ta Ta Ta Ta Ge Hf Hf Ge Hf Ge Hf Hf Ge Hf Ge Hf Hf Ge Hf Ge Hf Hf Ge Hf Ge Hf Hf Ge Hf Ge Hf Hf Ge Hf Ge Hf Hf Ge Hf Ge Hf Hf Ge Hf", "substrate_atoms": 35, "positions_from_the_learned_potential_A": [[-3.3, 3.29, 7.1], [-1.65, 4.94, 8.54], [-3.3, 3.29, 10.21], [-1.65, 4.94, 11.89], [-3.31, 3.28, 13.52], [-1.76, 4.83, 15.24], [-4.09, 3.77, 17.15], [-3.3, 6.59, 7.1], [-1.65, 8.23, 8.54], [-3.3, 6.59, 10.21], [-1.65, 8.24, 11.89], [-3.2, 6.62, 13.49], [-1.55, 8.3, 15.19], [-2.92, 6.86, 17.0], [3.29, 6.59, 7.1], [-4.95, 4.94, 8.54], [3.29, 6.59, 10.21], [-4.94, 4.94, 11.89], [3.24, 6.6, 13.5], [-4.95, 5.01, 15.02], [3.05, 6.64, 16.83], [-0.01, 3.29, 7.1], [1.64, 4.94, 8.54], [-0.0, 3.29, 10.21], [1.65, 4.94, 11.89], [-0.03, 3.3, 13.51], [1.79, 4.83, 15.11], [0.51, 3.04, 16.96], [-0.01, 6.59, 7.1], [-1.65, 1.64, 8.54], [-0.0, 6.59, 10.21], [-1.65, 1.65, 11.89], [0.01, 6.56, 13.54], [-1.72, 1.76, 15.29], [0.04, 6.14, 16.56], [2.66, 6.5, 31.3], [-3.03, 7.28, 30.87], [0.51, 5.51, 29.93], [-0.69, 8.17, 29.78], [-3.12, 9.39, 28.68], [1.04, 7.31, 27.82], [-1.74, 6.64, 27.58], [1.55, 4.99, 26.42], [-2.25, 8.96, 26.15], [0.17, 7.74, 25.22], [2.59, 6.53, 24.29], [-2.86, 7.2, 24.02], [0.41, 5.57, 22.95], [-0.71, 8.18, 22.63], [-3.15, 9.3, 21.69], [1.04, 7.26, 20.82], [-1.75, 6.64, 20.49], [1.53, 5.04, 19.19], [-2.28, 8.9, 18.98], [-2.82, 1.48, 18.25], [1.02, 3.2, 31.3], [-4.68, 3.99, 30.87], [-1.14, 2.22, 29.93], [-2.33, 4.88, 29.78], [-4.77, 6.1, 28.68], [-0.61, 4.02, 27.82], [-3.38, 3.35, 27.58], [-0.09, 1.7, 26.42], [-3.9, 5.66, 26.15], [-1.47, 4.45, 25.22], [0.94, 3.24, 24.29], [-4.51, 3.91, 24.02], [-1.22, 2.26, 22.92], [-2.35, 4.89, 22.63], [-4.73, 6.16, 21.71], [-0.57, 4.05, 20.83], [-3.44, 3.37, 20.56], [-0.03, 1.62, 19.55], [-4.03, 5.68, 19.05], [-1.55, 4.39, 18.28]], "relaxed_positions_A": [[-3.3, 3.29, 7.1], [-1.65, 4.94, 8.54], [-3.3, 3.29, 10.21], [-1.65, 4.94, 11.89], [-3.32, 3.28, 13.52], [-1.79, 4.83, 15.25], [-4.17, 3.82, 17.19], [-3.3, 6.59, 7.1], [-1.65, 8.23, 8.54], [-3.3, 6.59, 10.21], [-1.65, 8.24, 11.89], [-3.22, 6.63, 13.5], [-1.55, 8.29, 15.2], [-2.93, 6.85, 17.03], [3.29, 6.59, 7.1], [-4.95, 4.94, 8.54], [3.29, 6.59, 10.21], [-4.94, 4.94, 11.89], [3.25, 6.6, 13.5], [-4.96, 5.0, 15.01], [3.02, 6.64, 16.84], [-0.01, 3.29, 7.1], [1.64, 4.94, 8.54], [-0.0, 3.29, 10.21], [1.65, 4.94, 11.89], [-0.01, 3.32, 13.53], [1.83, 4.85, 15.12], [0.53, 3.09, 16.96], [-0.01, 6.59, 7.1], [-1.65, 1.64, 8.54], [-0.0, 6.59, 10.21], [-1.65, 1.65, 11.89], [0.03, 6.58, 13.56], [-1.7, 1.8, 15.29], [0.03, 6.15, 16.57], [2.64, 6.52, 31.36], [-3.05, 7.3, 30.94], [0.49, 5.53, 30.0], [-0.71, 8.19, 29.85], [-3.14, 9.41, 28.74], [1.02, 7.33, 27.89], [-1.76, 6.66, 27.65], [1.53, 5.01, 26.49], [-2.27, 8.98, 26.21], [0.15, 7.76, 25.28], [2.57, 6.55, 24.36], [-2.88, 7.22, 24.08], [0.41, 5.58, 22.97], [-0.73, 8.2, 22.67], [-3.17, 9.34, 21.75], [1.02, 7.3, 20.84], [-1.77, 6.67, 20.5], [1.5, 5.06, 19.24], [-2.32, 8.92, 19.04], [-2.85, 1.52, 18.22], [1.0, 3.22, 31.36], [-4.7, 4.01, 30.94], [-1.16, 2.24, 30.0], [-2.35, 4.9, 29.85], [-4.79, 6.12, 28.74], [-0.63, 4.04, 27.89], [-3.4, 3.37, 27.65], [-0.11, 1.72, 26.49], [-3.92, 5.68, 26.21], [-1.49, 4.47, 25.28], [0.92, 3.26, 24.36], [-4.53, 3.93, 24.08], [-1.23, 2.28, 22.95], [-2.37, 4.92, 22.67], [-4.76, 6.16, 21.76], [-0.6, 4.06, 20.85], [-3.45, 3.37, 20.57], [-0.06, 1.65, 19.52], [-4.04, 5.7, 19.11], [-1.57, 4.4, 18.29]], "largest_force_eV_per_A": 0.036}, "run_times": ["structure search with the learned potential PET-MAD and D3 (75 atoms): 125 s on 16 vCPUs (Intel Xeon).", "r²SCAN+rVV10 relaxation of a slab in our DFT code, 5 runs (35 to 75 atoms): 23 to 398 s each on 16 vCPUs (AMD EPYC, Intel Xeon).", "r²SCAN+rVV10 single point of a slab in our DFT code, 5 runs (35 to 75 atoms): 27 to 167 s each on 16 vCPUs (AMD EPYC, Intel Xeon)."]}